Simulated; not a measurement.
{"formula": "TlSbO3", "space_group": "P-31c", "property": "electronic permittivity and Born charges", "method": {"name": "HSE06 perturbation theory, with the ions held, on the structure from r²SCAN+rVV10", "program": "dft", "known_error": "In our tests of HSE06 on 19 crystals without moments, the electronic permittivity was typically 2% from the measured one, and at worst 35% too low."}, "notes": ["The indices and the reflectance, at normal incidence, hold well below the gap and above the vibrations, and the polarisability is by Clausius and Mossotti's relation. A single permittivity is a mean over directions, and the single index and the reflectance follow from the mean electronic permittivity. The principal indices are listed lowest first, and the birefringence is their spread.", "Tensors have x along a and y in the plane of a and b, and a Born tensor is that of the atom at its site's listed position, with a row for each direction of the field. An element's sites are numbered in the structure's order.", "The structure's stability wasn't tested in HSE06.", "The values leave out spin–orbit coupling.", "The remaining notes are on the crystal's structure and ground state.", "The gap in r²SCAN+rVV10 is typically 20 to 30% too narrow, by our tests."], "values": {"electronic_permittivity": 4.07, "refractive_index": 2.02, "principal_refractive_indices": [1.978, 2.038, 2.038], "birefringence": 0.06, "reflectance_below_the_gap": 0.114, "electronic_polarisability_Å3_per_formula_unit": 10.4, "electronic_permittivity_tensor": [[4.15, 0, 0], [0, 4.15, 0], [0, 0, 3.91]], "born_charges_e": [{"site": "Tl", "mean": 1.82, "tensor": [[1.61, -0.02, 0], [0.02, 1.61, 0], [0, 0, 2.24]]}, {"site": "Sb1", "mean": 4.66, "tensor": [[5.22, 0, 0], [0, 5.22, 0], [0, 0, 3.54]]}, {"site": "Sb2", "mean": 4.52, "tensor": [[4.93, 0, 0], [0, 4.93, 0], [0, 0, 3.7]]}, {"site": "O", "mean": -2.14, "tensor": [[-2.05, -0.05, -0.8], [-0.01, -2.41, 0.11], [-0.75, 0.08, -1.95]]}]}, "structure": {"cell": {"a": 5.322, "c": 14.044}, "sites": [["Tl", "4f", "1/3", "2/3", 0.5628], ["Sb", "2a", 0, 0, 0.25], ["Sb", "2c", "1/3", "2/3", 0.25], ["O", "12i", 0.0477, 0.3333, 0.1711]], "relaxed_in": "r²SCAN+rVV10", "starting_structure": "a calculated one from the Open Quantum Materials Database"}, "ground_state": {"method": "r²SCAN+rVV10", "program": "dft", "energy_above_hull_meV_per_atom": 0, "magnetic_order": "none"}, "run_times": {"this_property": ["HSE06 single point (20 atoms, 12 k-points): 12 s on 16 vCPUs (Intel Xeon).", "HSE06 DFPT permittivity and Born charges with their ground state (20 atoms, 12 k-points, further k-points of its own for the field's response): 2.2 min on 16 vCPUs (Intel Xeon).", "Together these used 38 vCPU-minutes."]}}